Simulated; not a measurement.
{"material": "amorphous SiO₂/largely crystalline HfO₂ with an oxide layer of 75% Hg and 25% Ta", "family": "dipole layers between amorphous silica and largely crystalline hafnia", "design": {"dopant": "Hg", "codopant": "Ta", "share": 25}, "added_cations_1e14_per_cm2": {"Hg": 5.44, "Ta": 1.81}, "method": "Learned potentials made this structure. NEP89 quenched the two films, and PET-MAD relaxed them, and then, with every mass set to 25 u, melted the middle of the stack at 5000 K, held it at 3200 K for 4.5 ps, cooled it to 1400 K in 9 ps and then to 100 K, and relaxed it. r²SCAN at 500 eV (PAW, Γ point, dipole correction) then relaxed it for up to 12 steps, towards 0.12 eV/Å. Atoms tagged 0 stayed where the potentials put them, and those tagged 2 moved as one body. The undoped stacks' and crystalline oxides' values were calculated beforehand in the DFT code, with the same PAW files. A threshold shift is the vacuum step of a blank, which is the same stack with a layer of HfO₂, less this stack's.", "check_against_measurements": "This method missed its check: for six elements, differences between mean shifts were 0.32 V off, where 0.25 was allowed and predicting no change gives 0.44. That supports a large change's direction, and not its size. The other quantities are unchecked. No measured shift was compared for Hg.", "limits": "There is no silicon channel, gate metal or fixed charge, and the layer was put at the interface by hand. The potentials have no explicit long-range electrostatics. PET-MAD's energies favour large dipoles more than r²SCAN's do, so it probably exaggerates differences between layers. The slab's free faces can set its gap. The melt's height is fixed by an assumed volume for each oxide, which the added thickness mostly repeats.", "note": "This is one small glass. Its step scatters from glass to glass by 0.6 to 1.2 V, depending on the layer, so only the mean of many is a prediction. A state's shares are as the DFT code divides it among the atoms, and another division would give other shares.", "zero_of_the_shifts": "The blank only adds HfO₂ to HfO₂, which should shift nothing, yet its vacuum step lies 0.26 ± 0.05 V from that of the stack with no layer, for an unknown cause. So the zero of these shifts is unsure by about that much, and those from the blank were mostly more negative than the measured ones.", "left_out_of_the_mean_because": "the gap was under 0.2 eV", "r2SCAN": {"vacuum_step_hafnia_less_silica_eV": -1.667, "slab_gap_eV": 0.021, "highest_filled_state_shares": {"O": 0.92, "Si": 0.04, "Hf": 0.0, "Hg": 0.04, "Ta": 0.0}, "lowest_empty_state_shares": {"O": 0.57, "Si": 0.01, "Hf": 0.03, "Hg": 0.39, "Ta": 0.0}, "threshold_shift_V": 0.933, "largest_force_left_eV_per_angstrom": 1.621, "dopants": {"Hg": {"effective_coordination_number": 2.43, "oxygen_bond_angstrom": 2.121, "share_of_its_oxygens_on_Si": 0.54, "share_of_its_oxygens_on_Hf": 0.46}, "Ta": {"effective_coordination_number": 5.25, "oxygen_bond_angstrom": 1.957, "share_of_its_oxygens_on_Si": 0.33, "share_of_its_oxygens_on_Hf": 0.67}}, "Si_O_Si_bridges": 41, "oxygens_on_one_Si": 15, "O_O_bonds": 0}, "structure_from_the_learned_potentials": {"cell_angstrom": [10.5, 10.5, 29.0], "elements": "O O Si O O O O O O O Si O O O Si Si O O Si Si O O Si Si O O Si O Si Si O Si Si Si Si Si O Si Si O Si O Si O O O O O Si O O O O O O Si O O O O O O O Si O O Si O O O O O O Hf Hf Hf O O O Hf O O O O O Hf O O O Hf Hf Hf O O O Hf O O O O O Hf O O O O O O O Hf O O O O Hf O Hf O O Hf Hf O O O Hf O O O O O Hf O Hf Hf Hf Hf O Hf O O O Hf O Hf O Hg O Hg Ta O O Hg O Hg O O Hg Ta O O O Hg O", "tags": "1010001011010010111101101000001110001111111110101111000010000010000101112211222121112211111212222121121221212212111112122111222222211112111222211111111111111111111", "positions_angstrom": [[8.528, 8.737, 9.968], [10.096, 2.97, 5.99], [1.911, 0.588, 11.228], [10.276, 7.886, 8.113], [8.275, 9.634, 7.469], [0.673, 5.413, 7.231], [8.268, 4.881, 10.418], [6.567, 9.819, 5.324], [1.211, 6.229, 9.651], [0.956, 1.583, 12.062], [7.968, 6.648, 6.338], [4.42, 2.89, 13.371], [10.433, 0.871, 7.534], [6.603, 4.826, 8.33], [4.904, 5.708, 16.462], [10.237, 1.318, 5.979], [0.749, 5.479, 14.745], [9.151, 1.276, 13.199], [5.898, 2.936, 12.7], [2.209, 5.474, 10.705], [8.426, 7.992, 5.483], [3.204, 1.458, 10.737], [6.884, 1.526, 16.685], [3.906, 7.888, 7.888], [3.471, 6.4, 11.063], [9.047, 0.356, 5.355], [1.273, 0.52, 8.365], [5.052, 3.951, 6.509], [8.095, 9.594, 5.856], [8.754, 8.41, 8.421], [5.812, 3.742, 11.302], [4.875, 7.107, 10.6], [3.058, 2.572, 9.543], [2.573, 0.771, 5.825], [4.541, 2.48, 6.96], [5.128, 10.182, 5.99], [2.258, 10.046, 12.414], [10.026, 2.293, 12.299], [7.01, 3.968, 15.257], [7.037, 3.718, 13.645], [6.631, 4.493, 9.995], [5.513, 8.003, 11.811], [0.265, 5.148, 13.25], [2.744, 4.059, 10.109], [1.348, 5.338, 12.068], [2.347, 10.496, 7.261], [5.761, 0.434, 17.072], [4.578, 6.407, 7.74], [8.757, 3.444, 9.736], [9.576, 2.554, 10.788], [5.976, 6.014, 10.318], [7.271, 2.891, 9.547], [7.896, 7.128, 7.908], [5.435, 1.147, 6.672], [3.135, 2.264, 6.164], [9.962, 4.317, 6.952], [6.155, 5.326, 15.515], [4.354, 2.448, 8.566], [2.32, 7.533, 7.65], [6.473, 6.124, 5.981], [8.878, 5.3, 6.228], [1.109, 0.936, 5.144], [4.341, 8.195, 9.437], [0.96, 6.769, 8.125], [9.624, 3.639, 8.398], [4.681, 8.892, 6.875], [5.628, 5.337, 7.132], [1.759, 2.065, 8.723], [3.78, 10.468, 5.066], [9.495, 6.203, 12.972], [10.213, 3.641, 13.154], [1.26, 10.349, 9.859], [5.795, 5.677, 21.924], [7.05, 2.175, 23.505], [8.57, 7.506, 18.454], [6.21, 2.093, 19.837], [8.518, 5.679, 22.11], [5.796, 2.176, 21.923], [5.758, 0.426, 23.88], [3.267, 7.71, 18.668], [5.756, 7.432, 23.88], [2.302, 9.598, 18.774], [6.142, 2.689, 15.821], [10.369, 5.568, 17.984], [0.503, 3.928, 23.872], [9.634, 7.428, 22.398], [7.885, 7.791, 16.312], [10.178, 2.611, 18.053], [7.621, 5.731, 18.273], [3.754, 0.511, 18.18], [0.548, 2.272, 19.736], [7.052, 9.174, 23.505], [4.727, 2.351, 18.386], [3.27, 2.178, 22.119], [5.798, 9.172, 21.922], [9.632, 3.927, 22.397], [0.504, 0.427, 23.872], [4.604, 7.264, 20.183], [8.52, 9.176, 22.111], [4.672, 0.419, 20.243], [8.366, 9.223, 13.289], [4.382, 7.43, 22.41], [4.761, 9.156, 18.316], [8.199, 7.426, 23.928], [2.944, 3.928, 23.932], [2.597, 5.668, 18.586], [5.756, 3.93, 23.88], [2.401, 1.819, 19.035], [8.197, 3.928, 23.924], [1.795, 9.176, 23.505], [9.85, 4.021, 20.226], [0.502, 7.427, 23.872], [7.367, 9.119, 18.206], [4.614, 4.043, 20.316], [6.115, 5.613, 19.74], [1.873, 3.922, 20.104], [8.716, 3.941, 18.201], [0.546, 5.672, 21.916], [4.98, 7.295, 16.817], [1.796, 5.675, 23.504], [7.051, 5.678, 23.505], [1.817, 7.488, 20.072], [7.214, 3.862, 19.88], [3.094, 0.476, 16.289], [9.633, 0.428, 22.399], [3.268, 9.18, 22.119], [2.944, 0.428, 23.934], [3.268, 5.679, 22.118], [0.543, 2.175, 21.917], [8.199, 0.426, 23.927], [4.384, 0.428, 22.411], [10.272, 0.437, 20.245], [6.157, 8.916, 16.583], [0.561, 9.122, 19.725], [6.17, 9.3, 19.879], [4.384, 3.93, 22.408], [9.81, 7.365, 20.22], [1.699, 5.473, 16.527], [4.967, 5.007, 17.972], [0.545, 9.173, 21.917], [8.516, 2.177, 22.111], [1.797, 2.177, 23.504], [2.942, 7.428, 23.933], [0.821, 5.685, 19.803], [7.231, 0.446, 20.174], [1.217, 9.088, 16.039], [2.096, 7.444, 16.942], [8.614, 6.986, 14.666], [3.302, 3.687, 18.766], [6.443, 1.342, 12.681], [7.486, 2.183, 18.025], [4.0, 9.151, 12.296], [2.352, 3.651, 17.137], [0.046, 10.497, 14.329], [8.365, 4.041, 16.118], [6.012, 9.612, 14.653], [8.826, 7.267, 11.291], [7.393, 0.142, 13.848], [7.902, 0.754, 15.639], [3.524, 5.444, 15.715], [10.148, 8.734, 18.047], [3.764, 1.694, 14.841], [7.143, 7.442, 20.034]]}, "structure_after_r2SCAN": {"cell_angstrom": [10.5, 10.5, 29.0], "elements": "O O Si O O O O O O O Si O O O Si Si O O Si Si O O Si Si O O Si O Si Si O Si Si Si Si Si O Si Si O Si O Si O O O O O Si O O O O O O Si O O O O O O O Si O O Si O O O O O O Hf Hf Hf O O O Hf O O O O O Hf O O O Hf Hf Hf O O O Hf O O O O O Hf O O O O O O O Hf O O O O Hf O Hf O O Hf Hf O O O Hf O O O O O Hf O Hf Hf Hf Hf O Hf O O O Hf O Hf O Hg O Hg Ta O O Hg O Hg O O Hg Ta O O O Hg O", "tags": "1010001011010010111101101000001110001111111110101111000010000010000101112211222121112211111212222121121221212212111112122111222222211112111222211111111111111111111", "positions_angstrom": [[8.516, 8.878, 9.925], [10.096, 2.97, 5.99], [1.871, 0.559, 11.229], [10.276, 7.886, 8.113], [8.275, 9.634, 7.469], [0.673, 5.413, 7.231], [8.191, 4.69, 10.435], [6.567, 9.819, 5.324], [1.23, 6.228, 9.636], [0.811, 1.515, 11.967], [7.968, 6.648, 6.338], [4.36, 2.814, 13.162], [10.433, 0.871, 7.534], [6.603, 4.826, 8.33], [4.799, 5.748, 16.136], [10.237, 1.318, 5.979], [0.523, 5.43, 14.576], [9.013, 1.469, 13.359], [5.824, 2.877, 12.47], [2.232, 5.466, 10.665], [8.426, 7.992, 5.483], [3.159, 1.459, 10.759], [6.732, 1.531, 16.446], [3.906, 7.888, 7.888], [3.498, 6.378, 11.032], [9.047, 0.356, 5.355], [1.273, 0.52, 8.365], [5.052, 3.951, 6.509], [8.095, 9.594, 5.856], [8.754, 8.41, 8.421], [5.685, 3.676, 11.071], [4.882, 7.124, 10.6], [3.054, 2.551, 9.544], [2.573, 0.771, 5.825], [4.541, 2.48, 6.96], [5.128, 10.182, 5.99], [2.263, 10.102, 12.479], [9.902, 2.23, 12.185], [6.884, 3.966, 14.969], [6.958, 3.709, 13.36], [6.622, 4.512, 9.971], [5.492, 7.985, 11.837], [0.156, 5.148, 13.046], [2.751, 4.05, 10.076], [1.367, 5.366, 12.026], [2.347, 10.496, 7.261], [5.56, 0.477, 16.791], [4.578, 6.407, 7.74], [8.693, 3.308, 9.652], [9.318, 2.284, 10.706], [6.016, 6.055, 10.292], [7.202, 2.834, 9.296], [7.896, 7.128, 7.908], [5.435, 1.147, 6.672], [3.135, 2.264, 6.164], [9.962, 4.317, 6.952], [6.026, 5.331, 15.165], [4.354, 2.448, 8.566], [2.32, 7.533, 7.65], [6.473, 6.124, 5.981], [8.878, 5.3, 6.228], [1.109, 0.936, 5.144], [4.353, 8.199, 9.432], [0.96, 6.769, 8.125], [9.624, 3.639, 8.398], [4.681, 8.892, 6.875], [5.628, 5.337, 7.132], [1.75, 2.06, 8.726], [3.78, 10.468, 5.066], [9.393, 6.205, 12.797], [10.127, 3.671, 12.845], [1.286, 10.306, 9.842], [5.647, 5.719, 21.614], [6.901, 2.217, 23.195], [8.41, 7.516, 18.158], [6.061, 2.195, 19.557], [8.37, 5.721, 21.801], [5.647, 2.218, 21.613], [5.609, 0.468, 23.57], [3.158, 7.728, 18.359], [5.608, 7.474, 23.57], [2.175, 9.643, 18.494], [6.049, 2.644, 15.486], [10.261, 5.624, 17.687], [0.355, 3.97, 23.562], [9.486, 7.469, 22.088], [7.773, 7.812, 16.067], [10.044, 2.602, 17.718], [7.498, 5.771, 17.95], [3.671, 0.559, 17.999], [0.424, 2.313, 19.421], [6.904, 9.216, 23.195], [4.599, 2.401, 18.07], [3.122, 2.22, 21.81], [5.65, 9.214, 21.612], [9.484, 3.969, 22.087], [0.355, 0.469, 23.563], [4.474, 7.296, 19.859], [8.371, 9.218, 21.802], [4.503, 0.443, 19.902], [8.233, 9.275, 12.943], [4.234, 7.472, 22.1], [4.645, 9.176, 18.023], [8.051, 7.467, 23.618], [2.796, 3.969, 23.622], [2.475, 5.74, 18.264], [5.608, 3.972, 23.57], [2.242, 1.864, 18.669], [8.049, 3.969, 23.614], [1.646, 9.218, 23.195], [9.723, 4.056, 19.878], [0.354, 7.469, 23.563], [7.275, 9.203, 17.929], [4.489, 4.072, 19.992], [5.97, 5.659, 19.435], [1.747, 3.966, 19.762], [8.608, 3.973, 17.925], [0.398, 5.713, 21.606], [4.914, 7.328, 16.521], [1.648, 5.717, 23.194], [6.903, 5.719, 23.195], [1.706, 7.526, 19.774], [7.1, 3.927, 19.578], [2.91, 0.354, 16.001], [9.485, 0.47, 22.089], [3.119, 9.222, 21.81], [2.795, 0.47, 23.625], [3.12, 5.721, 21.808], [0.394, 2.217, 21.608], [8.051, 0.468, 23.617], [4.236, 0.47, 22.101], [10.166, 0.466, 19.921], [6.035, 8.955, 16.307], [0.459, 9.15, 19.5], [6.048, 9.31, 19.59], [4.236, 3.972, 22.098], [9.691, 7.45, 19.875], [1.597, 5.559, 16.249], [4.839, 5.032, 17.641], [0.396, 9.214, 21.608], [8.368, 2.218, 21.801], [1.648, 2.219, 23.194], [2.794, 7.469, 23.623], [0.71, 5.722, 19.508], [7.037, 0.509, 19.905], [1.076, 9.528, 16.264], [1.988, 7.595, 16.56], [8.484, 7.01, 14.436], [3.168, 3.744, 18.412], [6.409, 1.315, 12.398], [7.344, 2.214, 17.755], [3.986, 9.166, 12.309], [2.226, 3.725, 16.795], [-0.337, 11.759, 15.491], [8.245, 4.048, 15.815], [5.883, 9.67, 14.429], [8.978, 7.465, 11.222], [7.308, 0.125, 13.612], [7.784, 0.641, 15.516], [3.399, 5.569, 15.394], [10.065, 8.782, 17.716], [3.58, 1.653, 14.585], [7.016, 7.47, 19.713]]}, "run_times": ["melt and quench of 2 cells with the learned potential PET-MAD, 64 runs (163 atoms): 2,090 to 4,747 s each on 4 vCPUs (AMD EPYC, Intel Xeon).", "r²SCAN relaxation, 121 runs (163 atoms): 178 to 1,068 s each on 16 vCPUs (AMD EPYC, Intel Xeon).", "HSE06 single point, 3 runs (163 atoms): 569 to 988 s each on 16 vCPUs (AMD EPYC, Intel Xeon)."]}